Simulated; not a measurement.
{"property": "binding of a point defect to a dislocation", "host": "Si", "host_structure": "diamond-cubic", "dislocation": "90° Shockley partial", "burgers_vector": "1/6⟨112⟩, 2.22 Å long", "line": "⟨110⟩", "glide_plane": "{111}", "form": "glide set, with the single-period reconstruction, which in r²SCAN lies 0.06 eV/Å above the lowest form found", "defect": "interstitial As", "series": ["Interstitials at the 90° Shockley partial (single period) in Si, by defect", "Interstitial As at the dislocations of Si, by dislocation", "Interstitial As at the 90° Shockley partial (single period) in diamond-cubic elements, by host"], "definition": "The defect's energy in the perfect crystal less that at its best place found at the core, each over the same cell without it, so that a positive value means attraction. The defect is defined by the atoms added and removed, and may take any shape. The main value has the Fermi level at the middle of each method's own gap, and on each side the charge that HSE06 makes stable there, among those found. The cores' own bands keep their filling.", "cell": "A periodic cell of 576 atoms, 15.4 Å long along the line, has two straight dislocations of opposite sign, joined by a ribbon of intrinsic stacking fault. Each lies 19 Å from the nearest other, and the cell was strained to cancel its mean stress, except along the line. One dislocation takes the defect.", "method": "Plane-wave PAW DFT in our DFT code, at 0 K, with no vibrations or spin–orbit coupling. Every run has a cutoff of 330 eV (the middle of its fade, and below the program's default for many elements) and Gaussian smearing of 0.01 eV. r²SCAN relaxed the structures, at its own lattice. The values in HSE06 and a dielectric-dependent r²SCAN hybrid (8.5% exact exchange, which is 1/ε∞ in r²SCAN) are single points on those. Each supercell's energy follows our DFT code's search for lower electronic states, magnetic ones included. The reference is a perfect supercell of 576 atoms with the same length along the line. Forces are under 0.02 eV/Å, at the k-point (¼, ¼, ¼). Charged cells have Kumagai and Oba's correction, with r²SCAN's static permittivity (a mean of 11.7), and the two cells are aligned by the potential at the atoms farthest from the cores. A charge counts only where our own test finds its carriers bound to the defect, and not spread through the cell or along a core. A carrier that only a hybrid's own relaxation would trap is missed.", "search": "At the core the learned potential PET-MAD made 96 relaxations, from unlike hollows and other places and from random leaps. At each charge of the main search another learned potential relaxed 76 starts. In 96 more in all, the interstitial had changed places with a near atom. DFT relaxed 16 structures: the lowest of those, and at other charges its own lowest. The perfect crystal was searched likewise, with 28 in DFT.", "known_errors": "This kind of calculation missed its small check against measurements. In Si, r²SCAN binds neutral O 44% and neutral B 90% more strongly than measured, and neutral Au 53% more weakly, though measurements average over sites. A weaker check of sites, mostly against images of nitride alloys, passed with 9 of 10: in eight cases in GaN, AlN and diamond (four from one experiment) r²SCAN puts the solute on the observed side of the core, as its size alone would, and in GaN it picks the dislocation that gathers more Al, but not the one that gathers more Mg. Binding energies in other hosts, and the charge levels, are unchecked. In 15 repeats, a cell with 1.8 times the atoms changed r²SCAN's binding by 0.025 eV (3%) on average, and by up to 0.08 eV (20%) for a charged dopant in GaAs. In 5, a longer line changed it by 0.016 eV (1%) on average. In 29 random cases, two searches from different seeds, one twice as wide and neither with exchanges of atoms, gave main values within 0.05 eV in 25. For a vacancy and an interstitial in SiC they differed by 0.6 and 0.7 eV (19 and 66%). In 6 cases the energy at some charge differed by over 0.1 eV, so the other charges and the levels are less sure. On 67 bindings in 14 semiconductors, r²SCAN in VASP differed by 0.024 eV (2%) on average, and at most by 0.18 eV (43%), for Cu in InP. That leaves out five in which VASP ended in another spin state, and those in which it gave no value. In 58 tests of r²SCAN, PBEsol and RPBE on small cells, these settings gave forces within 0.5% of those at 600 eV with the default cores.", "doubts": ["Some of these results are doubtful; see the notes after them."], "charge": {"at_the_core": 0, "in_the_perfect_crystal": 0}, "binding_energy_eV": {"r²SCAN": 2.64, "HSE06": 2.63, "dielectric-dependent r²SCAN hybrid": 2.72}, "by_charge": {"+3": {"r²SCAN at the core": "not calculated", "r²SCAN in the perfect crystal": "4 Si at 2.42–2.43 Å, 0.0 μB"}, "+2": {"r²SCAN at the core": "not calculated", "r²SCAN in the perfect crystal": "4 Si at 2.42 Å, 1.0 μB"}, "+1": {"r²SCAN at the core": "3 Si at 2.31–2.39 Å, 0.0 μB", "r²SCAN in the perfect crystal": "3 Si at 2.22–2.35 Å, 0.0 μB"}, "0": {"r²SCAN at the core": "3 Si at 2.31–2.39 Å, 1.0 μB", "r²SCAN in the perfect crystal": "4 Si at 2.27–2.81 Å, 1.0 μB", "binding_eV": {"r²SCAN": 2.64, "HSE06": 2.63}}, "−1": {"r²SCAN at the core": "3 Si at 2.28–2.32 Å, 0.0 μB", "r²SCAN in the perfect crystal": "4 Si at 2.26–2.62 Å, 0.0 μB", "binding_eV": {"r²SCAN": 2.6, "HSE06": 2.65}}}, "charge_levels": {"about": "Transitions between the charges that count, in eV above the perfect crystal's valence edge, so with no shallow, hydrogen-like ones. HSE06 has only the charges that r²SCAN makes stable, or nearly so, in or near its gap, at the core or in the crystal. The core's are given only within the window in which the clean core stays neutral, as judged by the clean array's bands and by opening a bond to trap two carriers.", "r²SCAN": {"crystal's_gap": 0.77, "in_the_perfect_crystal": {"+3/0": 0.16, "0/−1": 0.51}, "window": [0.08, 0.59], "at_the_core": {"+1/0": 0.21, "0/−1": 0.55}, "binding_eV_with_the_Fermi_level_at_the_window's_ends": [2.54, 2.6]}, "HSE06": {"crystal's_gap": 1.15, "in_the_perfect_crystal": {"+3/+1": 0.35, "+1/0": 0.4, "0/−1": 0.81}, "window": [0.1, 0.98], "at_the_core": {"+1/0": 0.5, "0/−1": 0.78}, "binding_eV_with_the_Fermi_level_at_the_window's_ends": [2.65]}}, "by_place": {"about": "r²SCAN's binding at each unlike place that it relaxed, with the charge −1 there and in the perfect crystal.", "columns": ["x from the core's middle (Å)", "y", "the clean site's volume (% over the crystal's)", "nearest atoms", "binding (eV)"], "rows": [[-0.3, 0.5, 1.2, "3 Si at 2.28–2.32 Å", 2.6], [-1.2, -0.4, -0.5, "3 Si at 2.31–2.39 Å", 2.59], [1.8, -2.7, -3.4, "4 Si at 2.36–2.91 Å", 1.04]]}, "structures_in_r²SCAN": {"about": "Of the main states. Atoms are given in Å from the guest, with z along the line, and at the core y normal to {111}. The crystal's nearest neighbours are 2.36 Å apart. An interstitial's clean site is the six nearest atoms of the clean cell. A Löwdin charge depends on its basis, and suits only a comparison of the two places.", "clean_core": {"period_ang": 3.85, "in_7.70_ang_of_line": {"rings_of_3_4_5_or_7_atoms": {"5": 2, "7": 6}, "atoms_without_their_four_usual_neighbours": {}}, "shortest_and_longest_bonds_ang": {"Si–Si": [2.31, 2.45]}, "least_and_greatest_bond_angle_deg": [97, 134]}, "at_the_core": {"ang_from_the_core's_middle": 1.3, "side": "level with its middle", "clean_site's_Voronoi_volume_percent_over_the_crystal's": -0.5, "electron's_potential_energy_at_the_clean_site_over_the_far_atoms'_eV": -0.06, "nearest_atoms": "3 Si at 2.31–2.39 Å", "host_atoms_that_moved_over_0.3_bonds": 2, "Lowdin_charge_e": -0.12, "moment_added_to_the_cell_muB": 1.0, "atoms": ["As 0.00 0.00 0.00", "Si -1.17 0.85 1.80", "Si -1.10 0.87 -1.87", "Si -0.31 -2.37 -0.05", "Si 0.45 -0.21 -3.14", "Si 2.53 -0.17 -1.96", "Si 2.35 -0.09 2.21", "Si 3.26 0.75 0.12", "Si 0.14 -0.10 3.40", "Si -0.58 3.17 1.83", "Si -0.55 3.18 -2.00", "Si 0.73 -3.25 1.85", "Si -3.38 0.10 1.80", "Si 0.77 -3.27 -1.93", "Si -3.30 0.10 -2.04", "Si -2.51 -3.08 -0.08", "Si 2.85 -2.37 1.96"]}, "in_the_perfect_crystal": {"nearest_atoms": "4 Si at 2.27–2.81 Å", "host_atoms_that_moved_over_0.3_bonds": 1, "Lowdin_charge_e": -0.05, "moment_added_to_the_cell_muB": 1.0, "guest's_Hirshfeld_moment_muB": 0.35, "relaxation_volume_from_the_cell's_pressure_ang3": 19.8, "atoms": ["As 0.00 0.00 0.00", "Si -2.00 -0.03 1.07", "Si 1.68 1.19 0.96", "Si 2.49 0.24 -1.06", "Si -1.30 -2.30 0.98", "Si -2.46 0.97 -1.02", "Si -0.03 -2.91 -0.94", "Si -1.13 0.20 -2.85", "Si 2.23 -2.13 -0.97", "Si 1.13 0.98 -2.87", "Si 2.31 0.20 2.95", "Si 1.16 3.44 0.97", "Si -1.14 -2.15 -2.88", "Si -2.37 1.04 3.05", "Si -0.05 -2.92 2.89", "Si -2.26 3.32 -0.94", "Si 2.19 -2.15 2.86", "Si -0.02 4.10 -0.97"]}}, "notes_on_the_results": {"doubts": ["Atoms over two bonds from the defect moved by up to 1.4 Å, so the core has shifted or been rebuilt, and the value holds for one defect in each 15 Å of line."]}, "run_times": ["r²SCAN relaxation of the host alone in the dipole's cell, with a search for lower electronic states, in our DFT code (576 atoms): 340 s on 32 vCPUs (AMD EPYC).", "a search of a defect's sites and shapes, with the learned potential PET-MAD, 2 runs (576 atoms): 301 to 525 s each on 16 vCPUs (AMD EPYC, Intel Xeon).", "r²SCAN relaxation of the defect in the dipole's cell, with a search for lower electronic states, in our DFT code, 16 runs (577 atoms): 29 to 67 s each on one H100.", "relaxations with a learned potential, and not DFT, 18 runs (577 atoms): 6 to 22 s each on one shared H100.", "r²SCAN relaxation of the host after the guest has left, in the dipole's cell, with a search for lower electronic states, in our DFT code, 6 runs (576 atoms): 27 to 52 s each on one H100.", "HSE06 single point of the defect in the dipole's cell, with a search for lower electronic states, in our DFT code, 3 runs (577 atoms): 52 to 59 s each on one H100.", "HSE06 single point of the host alone in the dipole's cell, with a search for lower electronic states, in our DFT code (576 atoms): 47 s on one H200.", "r²SCAN relaxation of carriers that the clean core traps, in the dipole's cell, with a search for lower electronic states, in our DFT code, 2 runs (576 atoms): 328 to 1,663 s each on 32 vCPUs (AMD EPYC).", "dielectric-dependent r²SCAN hybrid single point of the defect in the dipole's cell, with a search for lower electronic states, in our DFT code (577 atoms): 69 s on one H100.", "dielectric-dependent r²SCAN hybrid single point of the host alone in the dipole's cell, with a search for lower electronic states, in our DFT code (576 atoms): 59 s on one H200.", "r²SCAN relaxation of the host alone in the perfect supercell, with a search for lower electronic states, in our DFT code (576 atoms): 321 s on 32 vCPUs (AMD EPYC).", "r²SCAN relaxation of the defect in the perfect supercell, with a search for lower electronic states, in our DFT code, 28 runs (577 atoms): 28 to 72 s each on one H100.", "HSE06 single point of the defect in the perfect supercell, with a search for lower electronic states, in our DFT code, 5 runs (577 atoms): 53 to 56 s each on one H100.", "HSE06 single point of the host alone in the perfect supercell, with a search for lower electronic states, in our DFT code (576 atoms): 47 s on one H100.", "dielectric-dependent r²SCAN hybrid single point of the defect in the perfect supercell, with a search for lower electronic states, in our DFT code (577 atoms): 75 s on one H100.", "dielectric-dependent r²SCAN hybrid single point of the host alone in the perfect supercell, with a search for lower electronic states, in our DFT code (576 atoms): 56 s on one H200."]}